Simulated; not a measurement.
{"subject": "a clean grain boundary", "material": "Ru (hcp)", "boundary": "Σ37 (43-70)[0001] symmetric tilt boundary", "method": "Plane-wave PAW DFT in our DFT code, at 0 K, without vibrations or spin–orbit coupling. The cell is a periodic bicrystal of 138 atoms, with two equivalent boundaries about 13 Å apart. r²SCAN relaxed its atoms (to 0.01 eV/Å, from a shaken start in place of the program's test for saddles) and its third vector, with the other two held at r²SCAN's bulk lattice. The boundary's energy is the bicrystal's excess over the perfect crystal, on the same k-points in the plane. The work of separation is the energy to part one boundary into two faces in the same repeat, so it has no plastic work and no larger reconstruction. The faces are as the cut leaves them, and may keep part of the boundary. r²SCAN relaxed the faces on a coarser mesh, and their energy is on the bicrystal's. The values in PBEsol and RPBE are single points on r²SCAN's structures, scaled evenly to each method's own bulk volume. The bicrystal's mesh has 56 k-points, a Gaussian smearing of 0.15 eV is extrapolated to none, and the smooth cutoff's middle is 450 eV in r²SCAN, 450 eV in PBEsol and 450 eV in RPBE. The search for lower electronic states was on for these energies.", "search": "Potentials only proposed the structures. 1,209 trials, many with annealing, varied the grains' slide and the boundary's number of atoms, in one coincidence cell alone. Most ran on the learned potential NEP89, and the learned potential PET-MAD ranked the best. The first two searches, which were independent, ended on the same energy. r²SCAN relaxed 3 candidates, and this is the lowest that ended soundly, or the simplest within 0.003 J/m² plus 0.7% of it. The cut is the weakest that the potential found among 111 flat and wavy ones, with the two weakest compared in r²SCAN.", "lab_check": "This sort missed its lab check, of clean boundaries in metals. The median of three of our higher-energy boundaries stood for a polycrystal. The energies were measured hot, and ours are at 0 K. Works of separation are unchecked.", "our_tests": "These are of samples from all our crystals. Of 62 boundaries searched again, about three times as long and from other seeds, 4 fell by 3 to 5% in energy and no other by over 1%. In 30, grains 1.7 times as thick changed the energy by 1.3% on average (at most 6.5%), and the excess volume by 0.03 Å (10% of its mean). Relaxing 13 again, with no symmetry and the program's own tolerances and test for saddles, left 12 within 0.5%, while one grain of the other transformed. On six, VASP's r²SCAN was within 3% of our DFT code's in the work of separation, and in the energy within 4%, or 0.003 J/m² for a twin of 0.02.", "doubts": ["Some of these results are doubtful; see the notes after them."], "geometry": {"relation": "The upper grain is the lower one turned by 180° about the boundary's normal.", "disorientation_deg": 9.4, "lower_grain's_directions": {"x": "[0001]", "y": "[10 -11 1 0]"}, "r²SCAN_lattice_constants_A": [2.704, 2.704, 4.262], "in_series": ["symmetric tilt about [0001], at 9.4° (the tilt angle, which is 0° on (11-20))", "twins by 180° about the boundary's normal"]}, "boundary_energy_J_m2": {"r²SCAN": 1.404, "PBEsol": 1.461, "RPBE": 1.271}, "work_of_separation_J_m2": {"r²SCAN": 5.76, "PBEsol": 6.44, "RPBE": 5.06}, "agreement": "The methods agree on the sign of the boundary's energy, and span 14% of r²SCAN's value. The methods agree on the sign of the work of separation, and span 24% of r²SCAN's value.", "r²SCAN_plain_faces": {"about": "r²SCAN relaxed the perfect crystal's slab, 14 Å thick or more and in its smallest repeat, at the flat cut on this plane that the potential found weakest. Where the grains' planes differ, it's the mean of their two slabs. The work to those faces is the work of that cleaving less the boundary's energy.", "work_of_cleaving_the_perfect_crystal_J_m2": 7.0, "work_of_separation_to_those_faces_J_m2": 5.59}, "r²SCAN_form": {"about": "A bond joins atoms within 3.24 Å. An atom is disturbed if its nearest shells, of twelve or more atoms, lie, as a root mean square, over a tenth of the shortest bond from their places in either grain. A hole's radius is the distance from its middle to the nearest nucleus. Counts are for one boundary.", "excess_volume_A3_per_A2": 0.12, "repeat_in_coincidence_cells": 1, "repeat's_area_A2": 70.1, "the_boundary's_plane_is": "a mirror", "disturbed_atoms_per_nm2": 20.0, "net_bonds_missing_per_nm2": 2.9, "bonds_cut_in_separation_per_nm2": 59.9, "shortest_distances_A": {"bicrystal": {"Ru–Ru": 2.48}, "bulk": {"Ru–Ru": 2.64}}, "roomiest_hole's_radius_A": {"bicrystal": 1.9, "bulk": 1.89}}, "r²SCAN_sites": {"about": "The 12 most disturbed of the boundary's unlike sites, and then the bulk's.", "columns": ["element", "height_over_the_boundary_A", "in_each_repeat", "bonds", "shortest_bond_A", "mean_bond_A", "voronoi_volume_A3", "bader_charge_e"], "rows": [["Ru", 0.0, 1, 13, 2.48, 2.76, 13.9, -0.01], ["Ru", 1.48, 2, 13, 2.56, 2.84, 15.5, -0.01], ["Ru", 2.51, 2, 11, 2.51, 2.66, 13.7, -0.01], ["Ru", 0.0, 1, 11, 2.48, 2.71, 14.2, 0.0], ["Ru", 1.28, 2, 11, 2.56, 2.61, 13.0, -0.01], ["Ru", 3.03, 2, 12, 2.51, 2.76, 14.5, -0.01], ["Ru", 3.86, 2, 11, 2.58, 2.62, 13.2, 0.0], ["Ru", 4.6, 2, 12, 2.59, 2.76, 14.7, -0.01], ["Ru", 0.0, 1, 12, 2.55, 2.71, 14.0, 0.01], ["Ru", 5.08, 2, 12, 2.58, 2.68, 13.4, 0.0], ["Ru", 0.0, 1, 12, 2.64, 2.7, 13.9, -0.01], ["Ru", 1.46, 2, 12, 2.61, 2.71, 14.1, -0.01], ["Ru", "bulk", null, 12, 2.64, 2.67, 13.5, 0.0]]}, "r²SCAN_other_forms": [{"repeat_in_coincidence_cells": 1, "boundary_energy_J_m2": 1.42, "excess_volume_A3_per_A2": 0.11}, {"repeat_in_coincidence_cells": 1, "boundary_energy_J_m2": 1.483, "excess_volume_A3_per_A2": 0.18}], "r²SCAN_structure": {"about": "The relaxed bicrystal, in Cartesian Å. One boundary lies at z = 13.41, and the other at about 0.", "cell": [[4.262, 0.0, 0.0], [0.0, 16.448, 0.0], [0.0, 0.0, 26.815]], "atoms": ["Ru 3.20 14.79 0.00", "Ru 1.07 7.01 0.00", "Ru 1.07 11.69 0.00", "Ru 1.07 16.18 0.00", "Ru 3.20 5.46 0.00", "Ru 3.20 10.13 0.00", "Ru 1.07 2.22 0.00", "Ru 3.20 3.16 1.28", "Ru 1.07 4.66 1.30", "Ru 3.20 7.77 1.34", "Ru 1.07 9.33 1.35", "Ru 3.20 12.45 1.39", "Ru 1.07 14.03 1.46", "Ru 3.20 0.61 1.48", "Ru 1.07 2.24 2.51", "Ru 3.20 5.38 2.64", "Ru 1.07 6.94 2.66", "Ru 3.20 10.05 2.72", "Ru 1.07 11.62 2.74", "Ru 3.20 14.77 2.91", "Ru 1.07 16.23 3.03", "Ru 3.20 3.00 3.86", "Ru 1.07 4.51 3.92", "Ru 3.20 7.65 4.02", "Ru 1.07 9.20 4.04", "Ru 3.20 12.34 4.13", "Ru 1.07 13.89 4.22", "Ru 3.20 0.53 4.60", "Ru 1.07 2.10 5.08", "Ru 3.20 5.19 5.28", "Ru 1.07 6.76 5.32", "Ru 3.20 9.89 5.41", "Ru 1.07 11.46 5.45", "Ru 3.20 14.56 5.67", "Ru 1.07 16.10 5.95", "Ru 3.20 2.77 6.47", "Ru 1.07 4.30 6.58", "Ru 3.20 7.45 6.70", "Ru 1.07 9.00 6.71", "Ru 3.20 12.15 6.83", "Ru 1.07 13.68 6.93", "Ru 3.20 0.35 7.46", "Ru 1.07 1.89 7.74", "Ru 3.20 4.99 7.96", "Ru 1.07 6.56 8.00", "Ru 3.20 9.69 8.08", "Ru 1.07 11.26 8.13", "Ru 3.20 14.35 8.33", "Ru 1.07 15.92 8.80", "Ru 3.20 2.55 9.19", "Ru 1.07 4.11 9.28", "Ru 3.20 7.25 9.37", "Ru 1.07 8.80 9.39", "Ru 3.20 11.94 9.49", "Ru 1.07 13.44 9.55", "Ru 3.20 0.22 10.38", "Ru 1.07 1.68 10.50", "Ru 3.20 4.83 10.66", "Ru 1.07 6.39 10.69", "Ru 3.20 9.51 10.75", "Ru 1.07 11.07 10.77", "Ru 3.20 14.21 10.90", "Ru 1.07 15.84 11.93", "Ru 3.20 2.42 11.95", "Ru 1.07 4.00 12.01", "Ru 3.20 7.12 12.06", "Ru 1.07 8.68 12.07", "Ru 3.20 11.78 12.11", "Ru 1.07 13.29 12.13", "Ru 1.07 1.66 13.41", "Ru 3.20 9.44 13.41", "Ru 3.20 4.76 13.41", "Ru 3.20 0.26 13.41", "Ru 1.07 10.99 13.41", "Ru 1.07 6.32 13.41", "Ru 3.20 14.23 13.41", "Ru 1.07 13.29 14.69", "Ru 3.20 11.78 14.71", "Ru 1.07 8.68 14.75", "Ru 3.20 7.12 14.75", "Ru 1.07 4.00 14.80", "Ru 3.20 2.42 14.87", "Ru 1.07 15.84 14.88", "Ru 3.20 14.21 15.91", "Ru 1.07 11.07 16.04", "Ru 3.20 9.51 16.07", "Ru 1.07 6.39 16.12", "Ru 3.20 4.83 16.15", "Ru 1.07 1.68 16.31", "Ru 3.20 0.22 16.43", "Ru 1.07 13.44 17.27", "Ru 3.20 11.94 17.32", "Ru 1.07 8.80 17.43", "Ru 3.20 7.25 17.44", "Ru 1.07 4.11 17.54", "Ru 3.20 2.55 17.63", "Ru 1.07 15.92 18.01", "Ru 3.20 14.35 18.49", "Ru 1.07 11.26 18.69", "Ru 3.20 9.69 18.73", "Ru 1.07 6.56 18.82", "Ru 3.20 4.99 18.86", "Ru 1.07 1.89 19.08", "Ru 3.20 0.35 19.36", "Ru 1.07 13.68 19.88", "Ru 3.20 12.15 19.98", "Ru 1.07 9.00 20.10", "Ru 3.20 7.45 20.12", "Ru 1.07 4.30 20.24", "Ru 3.20 2.77 20.34", "Ru 1.07 16.10 20.86", "Ru 3.20 14.56 21.14", "Ru 1.07 11.46 21.36", "Ru 3.20 9.89 21.40", "Ru 1.07 6.76 21.49", "Ru 3.20 5.19 21.53", "Ru 1.07 2.10 21.74", "Ru 3.20 0.53 22.21", "Ru 1.07 13.89 22.59", "Ru 3.20 12.34 22.69", "Ru 1.07 9.20 22.78", "Ru 3.20 7.65 22.80", "Ru 1.07 4.51 22.90", "Ru 3.20 3.00 22.96", "Ru 1.07 16.23 23.79", "Ru 3.20 14.77 23.91", "Ru 1.07 11.62 24.07", "Ru 3.20 10.05 24.10", "Ru 1.07 6.94 24.16", "Ru 3.20 5.38 24.18", "Ru 1.07 2.24 24.31", "Ru 3.20 0.61 25.34", "Ru 1.07 14.03 25.35", "Ru 3.20 12.45 25.42", "Ru 1.07 9.33 25.47", "Ru 3.20 7.77 25.47", "Ru 1.07 4.66 25.52", "Ru 3.20 3.16 25.54"]}, "notes_on_the_results": {"doubts": ["With all its atoms free, the cleaved cell's thin grains or its second boundary changed, and r²SCAN's work of separation was 4.20 J/m². So the half of it around that boundary was held, which can leave the work a few per cent high.", "On the final mesh the cleaved cell has a force of 0.7 eV/Å left, counting its held atoms.", "The grains are distorted even in their middles (an atom's neighbours lie up to 0.18 Å from their places), so the two boundaries interact. ", "Its other forms may differ from it only in their grains' thickness.", "In r²SCAN, PBEsol and RPBE the cleaved cell is spin-polarised."]}, "run_times": ["search for the boundary's low forms, on the learned potential NEP89 (in LAMMPS) and the learned potential PET-MAD, 2 runs: 476 to 486 s each on 16 vCPUs (AMD EPYC).", "r²SCAN relaxation of the bulk, in our DFT code (2 atoms): 21 s on 16 vCPUs (AMD EPYC).", "r²SCAN relaxation of one form of the boundary, with single points of it and of the perfect crystal, in our DFT code, 3 runs (138 to 150 atoms): 234 to 626 s each on 32 vCPUs (AMD EPYC, Intel Xeon).", "r²SCAN single points of the bicrystal and the perfect crystal, in our DFT code, 3 runs (138 to 150 atoms): 873 to 3,403 s each on 32 vCPUs (AMD EPYC, Intel Xeon).", "search for the weakest cut, on the learned potential PET-MAD, 2 runs (138 atoms): 69 to 207 s each on 16 vCPUs (AMD EPYC).", "r²SCAN relaxation and single point of the cleaved cell, in our DFT code, 4 runs (138 atoms): 6,392 to 13,937 s each on 32 vCPUs (AMD EPYC, Intel Xeon).", "PBEsol relaxation of the bulk, in our DFT code (2 atoms): 17 s on 16 vCPUs (AMD EPYC).", "PBEsol single points of the bicrystal and the perfect crystal, in our DFT code (138 atoms): 777 s on 32 vCPUs (Intel Xeon).", "PBEsol single point of the cleaved cell, in our DFT code (138 atoms): 3,992 s on 32 vCPUs (AMD EPYC 9755).", "RPBE relaxation of the bulk, in our DFT code (2 atoms): 17 s on 16 vCPUs (AMD EPYC).", "RPBE single points of the bicrystal and the perfect crystal, in our DFT code (138 atoms): 959 s on 32 vCPUs (Intel Xeon).", "RPBE single point of the cleaved cell, in our DFT code (138 atoms): 6,084 s on 32 vCPUs (AMD EPYC 9755).", "search for the perfect crystal's weakest flat cut, on the learned potential PET-MAD (74 atoms): 22 s on 8 vCPUs (Intel Xeon).", "r²SCAN relaxation and single point of the cleaved cell, in our DFT code (74 atoms): 11,740 s on 16 vCPUs (Intel Xeon)."]}